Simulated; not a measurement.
{"material": "amorphous Si₈₄B₁₀Ba₆ oxynitride with 68% N", "nominal_atomic_percent": {"B": 4.15, "Ba": 2.49, "N": 39.79, "O": 18.72, "Si": 34.85}, "how_its_cells_were_made": "The learned potential PET-MAD-S 1.6 cooled 6 melts of about 100 atoms (starting temperature 4000 to 4300 K) at 110 to 120 K/ps, with its pressure corrected to DFT's, to 45% of their starting temperature, and then to 300 K in a few ps. VASP, in r²SCAN+rVV10 without spin, then relaxed each glass's atoms and volume at 0 K. Springs kept the hot anions from pairing. So fast a quench leaves more disorder than a real glass has, and the composition may really crystallise or unmix.", "cell": "Number 2 of 6. One cell's values scatter about the glass's.", "atoms_in_the_cell": {"B": 4, "Ba": 2, "N": 40, "O": 18, "Si": 35}, "structure": {"method": "A learned potential's quench, last relaxed in r²SCAN+rVV10 by our DFT code.", "cubic_cell_side_angstrom": 10.655, "positions_angstrom": {"B": [[1.82, 9.76, 9.0], [7.86, 9.25, 3.17], [3.86, 0.78, 1.97], [5.59, 1.64, 9.72]], "Ba": [[1.14, 5.66, 5.75], [3.11, 2.19, 8.07]], "N": [[5.2, 0.29, 4.6], [8.04, 7.6, 5.43], [6.78, 6.52, 0.06], [9.79, 6.8, 3.85], [5.77, 3.43, 6.04], [2.93, 0.9, 3.07], [9.34, 7.01, 9.87], [8.21, 3.25, 7.22], [9.1, 9.63, 3.92], [4.58, 6.81, 8.6], [10.3, 1.58, 7.4], [6.22, 2.15, 8.57], [5.07, 6.7, 2.45], [9.69, 5.67, 7.42], [5.45, 8.71, 6.85], [5.95, 4.82, 8.39], [0.44, 5.1, 1.77], [0.07, 3.04, 8.11], [8.75, 5.69, 1.69], [0.57, 8.43, 5.49], [1.0, 8.8, 9.92], [3.41, 4.61, 6.79], [7.51, 4.91, 4.29], [3.4, 0.23, 0.72], [0.72, 10.52, 1.33], [3.39, 9.41, 9.06], [8.67, 4.36, 9.78], [5.68, 6.19, 6.04], [1.46, 0.76, 9.53], [9.62, 1.61, 10.34], [5.73, 0.17, 9.72], [8.73, 1.72, 4.98], [3.12, 10.01, 5.58], [5.18, 1.32, 2.1], [3.12, 2.2, 5.47], [4.89, 8.41, 0.68], [4.55, 4.51, 4.15], [1.63, 2.5, 1.33], [3.14, 5.39, 1.65], [7.45, 7.89, 2.73]], "O": [[5.59, 4.14, 1.7], [1.87, 3.61, 3.46], [9.55, 8.58, 8.07], [2.44, 8.16, 1.68], [6.93, 2.38, 3.4], [2.77, 7.82, 6.93], [0.44, 1.24, 3.87], [7.75, 0.41, 7.26], [7.03, 10.28, 2.83], [9.13, 0.95, 2.2], [10.6, 7.93, 1.55], [4.82, 2.48, 10.5], [9.49, 3.55, 3.34], [7.25, 2.44, 0.65], [5.01, 0.49, 7.15], [1.37, 9.86, 7.67], [7.29, 7.15, 8.04], [9.14, 9.68, 0.01]], "Si": [[4.68, 5.54, 7.36], [8.41, 5.88, 0.03], [3.47, 0.79, 4.67], [5.74, 2.64, 1.2], [9.73, 8.29, 4.83], [9.96, 8.6, 9.7], [4.42, 9.85, 10.39], [4.58, 5.06, 2.56], [1.63, 2.0, 3.06], [6.55, 3.46, 7.58], [0.05, 1.56, 9.04], [1.83, 9.09, 6.32], [6.34, 0.53, 8.08], [9.76, 0.31, 0.85], [1.14, 8.87, 0.97], [10.21, 6.52, 2.21], [4.0, 8.25, 7.94], [3.74, 7.23, 1.49], [8.72, 1.68, 6.7], [6.0, 4.84, 5.06], [9.63, 4.17, 1.85], [9.56, 0.68, 3.79], [1.84, 0.94, 0.53], [8.07, 6.59, 3.93], [4.02, 3.58, 5.53], [8.71, 2.98, 0.18], [4.81, 10.02, 5.97], [9.05, 7.0, 8.15], [1.87, 4.23, 1.89], [8.12, 3.2, 4.15], [9.35, 4.19, 8.13], [6.65, 7.52, 6.43], [6.12, 6.32, 9.17], [6.18, 0.89, 3.38], [6.24, 7.5, 1.47]]}}, "density": {"method": "The volume that VASP's r²SCAN+rVV10 gave after the learned potential's quench.", "known_error": "It was 4% from the measured density (root mean square) in 45 oxide glasses and dense films.", "g_per_cm3": 2.95}, "thermal_conductivity": {"method": "Calculated by the harmonic theory of Allen and Feldman, in r²SCAN+rVV10 without spin, by our plane-wave PAW DFT code. That relaxed the cell's atoms again at its volume, to 0.003 eV/Å, and found its force constants by perturbation theory, at 500 eV and Γ. They were interpolated to 4×4×4 wavevectors, with the long-ranged forces of the Born charges. A mode's diffusivity sums its couplings to the others by the heat flux, and we gave that sum's delta function a Gaussian's standard deviation of 1.8 meV, which is four spacings of the lower half of the modes. The modes have Bose–Einstein statistics, and the structure is frozen at every temperature. Anharmonicity, the long free paths of sound waves, any electrons' heat and a film's interfaces are left out.", "known_error": "It usually reads low, and it failed its check on films. For about 55 bulk oxide glasses at room temperature, it gave a median 0.8 of the measured value, and 0.65 to 1.1 for eight in ten. About a quarter of those were measured as diffusivities, which we multiplied by our own heat capacities. For 19 oxide and nitride films the median was 0.8 too, but that range was 0.5 to 1.6, and it predicted the changes between one laboratory's films no better than assuming none. In–Zn and In–Ga–Zn oxides read 0.45 to 0.75, and no oxide of Hf or Zr could be checked. Other temperatures are nearly unchecked, and the cold values can be much lower still, as Si₃N₄'s was at 100 K.", "at_300_k_w_per_m_k": 1.02, "along_x_y_and_z_at_300_k_w_per_m_k": [0.991, 1.11, 0.946], "by_temperature_w_per_m_k": {"100 K": 0.383, "150 K": 0.611, "200 K": 0.786, "250 K": 0.917, "300 K": 1.02, "400 K": 1.15, "500 K": 1.24, "600 K": 1.29}}, "dielectric_response": {"method": "Perturbation theory in r²SCAN+rVV10 by our DFT code, on a shifted 2×2×2 mesh, with the ions' part from the harmonic modes at Γ. One soft mode can dominate that part in a cell.", "known_error": "These weren't themselves checked against measurements. In 356 oxide cells both constants were a median 2% above those of a method in VASP, whose static constant erred by about 25% against measured oxides. That one was 1.6 to 1.8 times too high for five of nine films with much La or Zr, and only 0.4 to 0.6 of the four highest measured constants, those of Nb₂O₅, SrTa₂O₆, LaLuO₃ and a bismuth borate.", "electronic_dielectric_constant": 3.48, "static_dielectric_constant": 7.25, "mean_born_charges_e": {"B": 2.22, "Ba": 2.69, "N": -2.26, "O": -1.94, "Si": 3.18}}, "run_times": ["r²SCAN+rVV10 relaxation, perturbation theory with a field and Allen–Feldman sums in our DFT code (99 atoms): 468 s on 16 vCPUs (AMD EPYC)."]}